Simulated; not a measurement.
{"formula": "Hf2CuAl3", "space_group": "R-3m", "property": "magnetic ordering temperature, exchange couplings and magnons", "method": {"name": "r²SCAN linear response, with a classical Monte Carlo", "program": "The DFT code and UppASD 6.0.2"}, "notes": ["The spins are turned slightly, with all the electrons free to relax, and the energy is mapped on E = −Σ J e·e over pairs of unit vectors, so a positive J favours parallel spins.", "The Curie–Weiss temperature is much rougher than an ordering temperature, and can have the wrong sign where couplings compete.", "A coupling's neighbours are the number of such pairs that an atom of its first site has, on average.", "The values leave out spin–orbit coupling."], "caution": "Some of these results are doubtful; see the notes after them.", "structure": {"cell": {"a": 5.243, "c": 12.404}, "sites": [["Hf", "6c", 0, 0, 0.3752], ["Cu", "3a", 0, 0, 0], ["Al", "9d", 0.5, 0, 0.5]], "relaxed_in": "r²SCAN", "starting_structure": "a calculated one from the Materials Project"}, "values": {"curie_temperature_K": 34, "mean_field_temperature_K": 72, "curie_weiss_temperature_K": 72, "model_keeps_the_order": true, "magnon_bandwidth_meV": 256, "mean_spins_with_what_they_induce_μB": {"Hf": 0.31}, "chief_couplings": [{"pair": "Hf–Hf", "distance_Å": 3.1, "neighbours": 1, "J_meV": 7.5}, {"pair": "Hf–Hf", "distance_Å": 3.2, "neighbours": 3, "J_meV": 4.61}, {"pair": "Hf–Hf", "distance_Å": 5.12, "neighbours": 6, "J_meV": 0.43}, {"pair": "Hf–Hf", "distance_Å": 5.24, "neighbours": 6, "J_meV": -0.68}, {"pair": "Hf–Hf", "distance_Å": 7.33, "neighbours": 6, "J_meV": -0.35}, {"pair": "Hf–Hf", "distance_Å": 7.84, "neighbours": 3, "J_meV": -0.48}, {"pair": "Hf–Hf", "distance_Å": 9.01, "neighbours": 12, "J_meV": 0.25}]}, "ground_state": {"method": "r²SCAN", "program": "dft", "energy_above_hull_meV_per_atom": 0, "magnetic_order": "ferromagnetic", "kind_of_order_is_decided_in_this_method": false}, "notes_on_the_results": {"notes": ["No d or f shell in it has a moment of over 0.25 μB, so the model takes the atoms with the largest moments for its spins. Such moments needn't act as rigid spins, so its temperatures may be far off.", "In this calculation it is a metal.", "All of one atom's couplings add up to: Hf +18.7 meV. The model fades them out between 12 and 24 Å, and each sum is of the faded ones, though the chief couplings are given whole.", "In the model this order is stable against every small turn, so no spiral, canting or other order lies lower.", "Moments this small change their size as they turn, which the model leaves out, so the temperatures may be wrong by a factor of two or more. Couplings that oppose this order cancel 48% of those that favour it. The Monte Carlo's figure is sensitive to errors in that share.", "The magnons are from linear spin-wave theory without anisotropy, and the stiffness D of ħω = Dq² is 82 meV Å², the geometric mean of three principal values that run from 35 to 460. That is an exchange stiffness A of 0.21 pJ/m. But the long waves depend too much on distant couplings for that to be given as a value. The higher magnons would be broadened by the electrons' spin flips. The model holds these small moments at a fixed size, so its magnons may be far off.", "The response is on a k-mesh of 1,024 points, with a smearing of 0.1 eV.", "A metal's distant couplings converge slowly. In our test on 142 metals of up to 16 atoms, by the force theorem, a k-mesh 1.5 times as fine, with the couplings faded out by 36 Å, changed the mean-field temperature by a median 1%. It changed those stiffnesses and magnon speeds that we would give as values by a median 3%, and one in ten by over 14%, and it reversed the order's stability against small turns in 9 of the metals.", "The remaining notes are on the crystal's structure and ground state.", "The magnetic order is undecided, since the lowest states are too close to rank with confidence. DFT often gives a metal weak moments that the real one lacks, so this one's may not be real."]}, "run_times": {"this_property": ["r²SCAN single point (6 atoms, 175 k-points, spin-polarised, light settings): 8 s on 4 vCPUs (AMD EPYC).", "r²SCAN single point with exchange couplings (6 atoms, 1,024 k-points, spin-polarised): 10 min on 8 vCPUs (Intel Xeon).", "UppASD, classical Heisenberg Monte Carlo temperature scan with the model's ground state and spin waves (2 spins and 1,161 couplings per cell, supercells of some thousands of spins): 4.4 min on 4 vCPUs (AMD EPYC).", "Together these used 98 vCPU-minutes."]}}